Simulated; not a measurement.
{"property": "migration barrier of a dopant or an impurity", "host": "In2O3", "host_structure": "bixbyite", "guest": "V", "defect": "interstitial V", "charge": 5, "unpaired_electrons": 0, "choice_of_charge": "A rough first look in r²SCAN tried the charges +5, +4, +3 and +2. This one was taken as the lowest of those over part of the gap. It needn't be the stable one at a given Fermi level.", "definition": "The highest point of the lowest path that was found on which the guest can travel without end in at least one direction, counted from the defect's lowest form (a form is a relaxed local minimum), at a fixed charge and spin. As for diffusion in equilibrium, the path needn't pass through that form, though a guest that starts there has to get out of it first. The guest may take a host atom's site while that atom stays beside it (within 3.3 Å for the lowest form, unless the path has a lower one, and about 4.7 Å on the way, or 0.3 Å more in the larger cell). It leaves out the energy to form the defect, and any trapping at others.", "method": "Plane-wave PAW DFT in our DFT code, on the host's r²SCAN lattice, with the supercell fixed and all atoms free. Forms were relaxed from many starts and joined by climbing-image elastic bands, in r²SCAN at 420 eV, in 80 sites with one mean-value k-point. The search then went on from its low forms and hops in 320 sites with one mean-value k-point. In all it took 185 relaxations and 116 bands in r²SCAN. r²SCAN's barrier is from single points on the deciding structures, at 520 eV with 2×2×2 k-points. HSE06's adds to each of those the change from r²SCAN to HSE06 in the 80-site cell, where both relaxed the forms and the bands. HSE06 had no search of its own. The barrier has no spin polarisation. Single points at 420 eV, with the searches' k-points, then tested the lowest form and the highest saddle against r²SCAN's triplet and, if that lay under 2.5 eV above, against a start with opposite spins. Warnings about magnetism can come from those. A charged cell has a uniform background, and no correction, which would nearly cancel in a barrier. There is no zero-point, thermal, spin–orbit or added dispersion term.", "known_errors": "Against measured barriers of interstitials, r²SCAN missed 13 in covalent semiconductors, mostly silicon, by 0.11 eV on average (at worst 0.75 too low); 5 of H, Li and He in TiO₂, SnO₂ and In₂O₃ by 0.42 eV on average (at worst 1.15 too low); and 10 loosely measured ones, most in nitrides, by 0.43 eV on average (at worst 1.15 too low). HSE06 did about as well. None was of a halogen or in HfO₂, ZrO₂ or Al₂O₃, and a measured barrier can include trapping or be along a harder direction. The search can miss a lower form or path. A second one, with other random starts and twice the effort, moved 3 of 97 barriers by over 0.1 eV. VASP, on the same structures, came within 0.02 eV of 18 r²SCAN barriers of closed-shell defects in hosts with a gap, on average, and 0.11 at worst.", "migration_barrier_eV": {"r2SCAN": 1.62, "HSE06": 1.61}, "r2SCAN_barrier_is_for_travel": "in all three dimensions", "directions": {"about": "These are r²SCAN's as relaxed, and those by extent count from form A. Directions and planes are in the conventional cell, and stand for their equivalents, which together may span more dimensions than one path does. All but the lowest had a lighter search, and so are upper bounds.", "r2SCAN_barriers_by_extent_of_travel_eV": {"in all three dimensions": 1.62}}, "path": {"about": "Structures and energies here are r²SCAN's as relaxed, before the final single points, and energies count from form A. A letter stands for all of a form's copies by symmetry, and a hop may be taken either way. Up to five of the lowest forms are listed, with those on the path. Other atoms than those named may lie well off their sites.", "forms": {"A": {"r2SCAN_energy_eV": 0.0, "is": "V between the sites, with a displaced In atom 3.0 Å from it. Nearest to the guest are 5 O at 1.67 to 1.95 Å."}, "B": {"r2SCAN_energy_eV": 0.13, "is": "V between the sites. Nearest to the guest are 5 O at 1.70 to 2.08 Å."}, "C": {"r2SCAN_energy_eV": 0.35, "is": "V between the sites. Nearest to the guest are 4 O at 1.69 to 1.74 Å."}, "D": {"r2SCAN_energy_eV": 0.38, "is": "V 0.5 Å from a site of In, with a displaced In atom 2.7 Å from it. Nearest to the guest are 3 O at 1.71 to 1.72 Å."}, "E": {"r2SCAN_energy_eV": 0.46, "is": "V 0.5 Å from a site of In, with a displaced In atom 2.8 Å from it. Nearest to the guest are 5 O at 1.67 to 2.03 Å."}}, "hops": [{"hop": 1, "between": ["C", "A"], "largest_moves": "V by 1.4 Å and In by 1.4 Å", "r2SCAN_energies_along_it_eV": [0.36, 0.49, 1.12, 1.62, 0.99, 0.6, 0.17, 0.0], "is_the_highest": true}, {"hop": 2, "between": ["A", "D"], "largest_moves": "O by 0.9 Å and V by 0.9 Å", "r2SCAN_energies_along_it_eV": [0.0, 0.25, 0.67, 0.5, 0.38]}], "a_sequence_of_hops_that_repeats": [1, 1, 2, 2], "at_the_highest_saddle": "Nearest to the guest are 4 O at 1.68 to 1.87 Å."}, "r2SCAN_as_relaxed_by_sites_in_the_supercell_eV": {"80": 1.71, "320": 1.62, "80, for the larger cell's form and saddle": 1.62}, "structures": {"about": "The cells are the host's r²SCAN ones. The atoms are those within 4.5 Å of the guest, in Å from it, as r²SCAN relaxed them. The saddle needn't lie beside the lowest form.", "space_group": "Ia-3 (206)", "conventional_cell_ang": [[10.157, 0.0, 0.0], [0.0, 10.157, 0.0], [0.0, 0.0, 10.157]], "supercell_ang": [[-10.157, 10.157, 10.157], [10.157, -10.157, 10.157], [10.157, 10.157, -10.157]], "lowest_form": ["V 0.00 0.00 0.00", "O 1.38 -0.65 0.69", "O -1.55 -0.57 0.72", "O -0.20 -1.09 -1.45", "O -0.29 1.50 1.04", "O 0.20 1.37 -1.37", "In -1.75 -2.36 -0.53", "In -1.30 0.47 2.69", "In 2.32 1.42 -1.38", "In -1.45 0.37 -2.72", "In -1.05 3.03 -0.41", "O -0.16 -3.28 0.51", "O 2.72 -0.57 -1.88", "O 2.69 1.97 0.60", "O -2.49 1.82 -1.43", "O 0.29 -0.90 3.28", "In 1.11 -2.48 2.14", "O -2.91 -0.96 -1.79", "In 1.24 2.69 2.16", "In 1.26 -1.77 -3.05", "In -3.95 0.47 -0.55", "In 3.43 -2.10 -0.53", "O -0.19 -0.52 -4.13", "O -0.09 1.90 3.74", "O 0.25 4.15 0.96", "O 2.18 -3.28 -1.88", "In 3.91 0.65 1.85", "O 2.60 -3.44 0.91", "O 2.63 1.43 3.31"], "highest_saddle": ["V 0.00 0.00 0.00", "O -1.04 -0.90 0.96", "O 0.54 1.25 1.06", "O 0.45 -1.08 -1.33", "O -1.33 1.05 -0.78", "O 2.20 -0.86 0.63", "O 1.00 1.57 -1.71", "In 2.66 0.64 -0.80", "In -0.72 0.17 -2.81", "In -1.06 -2.64 -0.62", "In -0.61 0.30 2.87", "In -0.22 2.98 -0.48", "O -2.21 -1.19 -1.84", "In -3.34 0.19 -0.59", "O 0.51 -3.46 0.43", "O 0.97 -1.04 3.30", "In 1.81 -2.53 2.02", "O 3.37 1.88 0.65", "In 1.97 2.56 2.21", "O 3.42 -0.81 -1.99", "O 0.61 1.78 3.75", "O 0.95 3.98 0.99", "O -2.23 1.60 3.21", "O -2.27 -3.45 0.94", "O 0.52 -0.74 -4.16", "In 2.01 -2.01 -3.17", "O -1.88 -1.20 3.64", "O -1.84 3.88 0.43", "In -3.24 -2.03 2.17", "O -4.10 1.56 0.89"]}, "warnings_in_any_run_including_those_set_aside": {"cutoff_below_recommended": "The cutoff of 420 eV is below the recommended 500 eV.", "changed_orbitals": "An atom's p, d or f electrons moved to other orbitals or atoms between two SCF runs.", "neb_end_point": "The first end point is at least 0.107 eV higher than another geometry on the same side of the energy maximum, so the barrier from this end point is underestimated.", "lost_moment": "An atom or the cell lost its initial magnetic moment."}, "run_times": ["a first look at one charge, with several r²SCAN relaxations side by side, in our DFT code (81 atoms): 308 s on 16 vCPUs (AMD EPYC).", "a stretch of the search, which is many r²SCAN relaxations and elastic bands, in our DFT code, 2 runs (81 atoms): 3,845 to 6,228 s each on 16 vCPUs (AMD EPYC).", "r²SCAN single point, in our DFT code, 2 runs (81 atoms): 19 to 24 s each on 16 vCPUs (AMD EPYC).", "a stretch of the search, which is many r²SCAN relaxations and elastic bands, in our DFT code, 2 runs (321 atoms): 5,088 to 6,538 s each on 32 vCPUs (AMD EPYC).", "r²SCAN single point, at the higher cutoff and on the finer mesh, in our DFT code, 3 runs (321 atoms): 580 to 748 s each on 16 vCPUs (AMD EPYC).", "relaxations in r²SCAN and then in HSE06, in our DFT code, 2 runs (81 atoms): 100 s each on 16 vCPUs (AMD EPYC).", "elastic bands in r²SCAN and then in HSE06, with their ends' relaxations, in our DFT code (81 atoms): 388 s on 16 vCPUs (AMD EPYC).", "HSE06 single point, in our DFT code (81 atoms): 65 s on 16 vCPUs (AMD EPYC).", "r²SCAN single points that test a closed shell against spin-polarised states, in our DFT code (321 atoms): 913 s on 32 vCPUs (AMD EPYC).", "r²SCAN and HSE06 single points that test a closed shell against spin-polarised states, in our DFT code, 2 runs (81 atoms): 412 to 419 s each on 16 vCPUs (AMD EPYC)."]}